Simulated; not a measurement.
{"formula": "C22H28N2O2S2", "space_group": "C2", "property": "Bader charges", "method": {"name": "r²SCAN+rVV10, with Bader's analysis of the density", "program": "our DFT code", "known_error": "In our tests on over 100 crystals, our DFT code's and VASP's mean charges of an element differed by 0.01 e in the median, and by about 0.3 e at most, in perchlorates, where our DFT code's match a calculation with all the electrons."}, "notes": ["Sites are numbered by element in the order of the structure's list, and are given only where an element's atoms differ by 0.05 e or more.", "A Bader charge is not an oxidation state: in a salt it's usually smaller, and in an alloy it also counts how the atoms share the space.", "Our own script averages the atoms' charges, and gives any maximum of the density on a bond between two like atoms of a non-metal or metalloid to those atoms.", "The remaining notes are on the crystal's structure and ground state.", "In a crystal of molecules, the gap in r²SCAN+rVV10 was typically 35 to 45% narrower than by G₀W₀ in our tests."], "values": {"mean_charges_e": {"C": 0.15, "H": 0.04, "O": -1.11, "N": -1.06, "S": -0.06}, "charges_of_unlike_sites_e": {"C1": -0.1, "C2": -0.05, "C3": -0.05, "C4": -0.05, "C5": -0.06, "C6": 0.36, "C7": -0.05, "C8": 0.47, "C9": -0.03, "C10": 0.36, "C11": 0.84, "H1": 0.04, "H2": 0.07, "H3": 0.05, "H4": 0.05, "H5": 0.05, "H6": 0.05, "H7": 0.03, "H8": 0.07, "H9": 0.05, "H10": 0.01, "H11": 0.0, "H12": 0.03, "H13": 0.05, "H14": 0.04}, "mean_basin_volumes_Å3": {"C": 9.6, "H": 6.6, "O": 14.9, "N": 10.8, "S": 26.5}}, "structure": {"cell": {"a": 19.593, "b": 8.763, "c": 5.925, "beta": 91.25}, "sites": [["C", "4c", 0.0622, 0, 0.2536], ["C", "4c", 0.0671, 0.5429, 0.7636], ["C", "4c", 0.0851, 0.6772, 0.6556], ["C", "4c", 0.0955, 0.5087, 0.9754], ["C", "4c", 0.1315, 0.7771, 0.7586], ["C", "4c", 0.1346, 0.0521, 0.2043], ["C", "4c", 0.1419, 0.6082, 0.0772], ["C", "4c", 0.1588, 0.1872, 0.3504], ["C", "4c", 0.1608, 0.7429, 0.9688], ["C", "4c", 0.2122, 0.8483, 0.0786], ["C", "4c", 0.2351, 0.0015, 0.4146], ["H", "4c", 0.0308, 0.4647, 0.685], ["H", "4c", 0.0503, 0.8916, 0.1708], ["H", "4c", 0.0567, 0.9855, 0.4359], ["H", "4c", 0.0638, 0.7039, 0.4898], ["H", "4c", 0.0808, 0.4046, 0.0607], ["H", "4c", 0.1176, 0.25, 0.4298], ["H", "4c", 0.1377, 0.0806, 0.0242], ["H", "4c", 0.1456, 0.8815, 0.6734], ["H", "4c", 0.164, 0.5827, 0.2425], ["H", "4c", 0.1893, 0.2662, 0.2502], ["H", "4c", 0.2323, 0.9277, 0.9516], ["H", "4c", 0.2217, 0.5473, 0.6811], ["H", "4c", 0.2551, 0.7814, 0.1469], ["H", "4c", 0.2461, 0.4207, 0.4583], ["O", "4c", 0.2003, 0.1199, 0.5247], ["N", "4c", 0.1834, 0.9311, 0.2673], ["S", "4c", -0.002, 0.1406, 0.1722]], "relaxed_in": "r²SCAN+rVV10", "starting_structure": "a measured one from the Crystallography Open Database"}, "ground_state": {"method": "r²SCAN+rVV10", "program": "our DFT code", "energy_above_hull_meV_per_atom": 185, "magnetic_order": "none"}, "notes_on_the_results": {"notes": ["The remaining notes are on the crystal's structure and ground state.", "Its volume ends 7% smaller than in the measured structure from which it began. The calculation leaves out thermal and zero-point expansion."]}, "run_times": {"this_property": ["Our DFT code, r²SCAN+rVV10 single point with Bader charges (56 atoms, 96 k-points): 39 s on 16 vCPUs (AMD EPYC)."]}}